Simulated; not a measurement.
{"formula": "LaCo2Zn", "space_group": "R3m", "property": "orbital make-up of the electronic states", "method": {"name": "r²SCAN, with Löwdin's projections of the states", "program": "our DFT code", "known_error": "In our tests on 61 crystals, our DFT code and VASP agreed within 0.05 eV on a centre and 1 point on a share nine times in ten, but another choice of orbitals often changes a share by 10 to 60% of itself, and typically moves a centre by 0.1 eV, or by 0.3 for an early metal's d and 0.7 for a metal's p."}, "notes": ["Our DFT code projects the states on free atoms' orbitals, made orthogonal by Löwdin's method, and our own script averages over energy, so counts and shares are approximate.", "A shell's centre is the mean energy of the middle 80% of its filled states, over all its element's atoms, and its marks are the means around their 10% and 90% points. Its count includes its share of the bonds, so a formally empty shell has one too.", "In our tests against measurement (in arXiv:1505.05245 and arXiv:2007.11150), r²SCAN put the d states of Zn and Cd 1.6 to 3.2 eV too high.", "Energies are from the Fermi level, and states are counted down to −12 eV, or −17 for La 5d and Zn 3d. A shell may have gaps between its marks, so its centre is a mean and needn't be a level. Weight in a distant band can pull a mark far out, and the centre too.", "Densities of states are of both spins, and are converged to about 5%, except beside narrow peaks and in dips. Those at the Fermi level are averaged over about 0.1 eV, so beside a steep edge they take in its tail.", "The rest of the states lies in shells that aren't named, such as most elements' outer s, or in no orbital, as between the atoms. Most metals' empty p shells aren't projected on, so their neighbours' counts and shares take in part of that weight.", "The d shell of La is wide enough to take in part of the neighbours' states, so its weight in the filled states and at the Fermi level can be too high.", "The f shell of La is empty in the free atom, so its count is mixed in from other states, and its weight in the filled states and at the Fermi level depends much on the projection.", "The remaining notes are on the crystal's structure and ground state.", "r²SCAN puts the magnetic metals Cr, Fe and Co too low in energy beside many of their compounds, so one that has been made can seem unstable, most of all where that element is among its competing phases.", "r²SCAN can give a metal moments that are too large, or that the real one lacks, and can choose the wrong order."], "caution": "The crystal's structure or ground state is in some doubt; see the notes after the results.", "values": {"filled_shells": {"La 5d": {"electrons_per_atom": 2.4, "centre_eV": -2.1, "lower_mark_eV": -5.2, "upper_mark_eV": -0.4}, "La 4f": {"electrons_per_atom": 0.2, "centre_eV": -1.6, "lower_mark_eV": -4.2, "upper_mark_eV": -0.3}, "Co 3d": {"electrons_per_atom": 7.8, "centre_eV": -2.45, "lower_mark_eV": -4.0, "upper_mark_eV": -1.1}, "Zn 3d": {"electrons_per_atom": 9.9, "centre_eV": -7.46, "lower_mark_eV": -7.6, "upper_mark_eV": -7.3}}, "states_at_the_fermi_level_per_eV_per_atom": 0.55, "mean_states_per_eV_per_atom_in_ranges_from_the_fermi_level": {"−1.5 to 0 eV": 0.93, "−0.3 to 0 eV": 0.4, "0 to 0.3 eV": 0.7, "0 to 1.5 eV": 1.08}, "shares_at_the_fermi_level_percent": {"La 5d": 42, "Co 3d": 28, "La 4f": 4, "Zn 3d": 1, "the rest": 25}, "states_at_the_fermi_level_per_eV_per_atom_of_its_element": {"La 5d": 0.94, "La 4f": 0.081, "Co 3d": 0.31, "Zn 3d": 0.012}}, "structure": {"cell": {"a": 4.078, "c": 15.748}, "sites": [["La", "3a", 0, 0, 0], ["Co", "3a", 0, 0, 0.1973], ["Co", "3a", 0, 0, 0.5221], ["Zn", "3a", 0, 0, 0.8064]], "relaxed_in": "r²SCAN", "starting_structure": "a calculated one from the Alexandria database"}, "ground_state": {"method": "r²SCAN", "program": "our DFT code", "energy_above_hull_meV_per_atom": 62, "magnetic_order": "ferromagnetic", "kind_of_order_is_decided_in_this_method": false}, "notes_on_the_results": {"notes": ["Within 1.5 eV of the Fermi level the density of states, per eV and atom and averaged over about 0.1 eV, is highest (1.81) at −1.25 eV. Within 1.5 eV of the Fermi level it is lowest (0.30) at −0.30 eV.", "The remaining notes are on the crystal's structure and ground state.", "The crystal lies 62 meV per atom above another structure of this formula, one from Alexandria in space group Pmma.", "The magnetic order is undecided, since the lowest states are too close to rank with confidence."]}, "run_times": {"this_property": ["Our DFT code, r²SCAN single point with density of states (4 atoms, 10×10×10 k-mesh, 19×19×19 k-mesh for the density of states, spin-polarised): 47 s on 16 vCPUs (Intel Xeon)."]}}